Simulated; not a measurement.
{"formula": "Hf2SbAs", "space_group": "P6_3/mmc", "property": "optical response and colour of a metal", "method": {"name": "r²SCAN", "program": "dft", "known_error": "In our tests on 21 metals, its reflectance near 633 nm missed the measured one by 4 percentage points in the median, but by 19 to 28 in copper, TiN and AuAl₂, and in an earlier test by 38 in VN."}, "notes": ["The spectrum is that of independent particles, without local fields or spin–orbit coupling. The free electrons' damping isn't calculated, but taken as 0.1 eV. The transitions between bands are smeared by 0.1 eV, and their lifetimes, which would smooth peaks and dips, are left out.", "A reflectance is a flat surface's at normal incidence, and the colour is that of its mirror reflection in daylight. They and ε are means over polarisations. The film is free-standing and has that mean ε, and the sunlight is AM1.5G. The sphere is far smaller than the wavelength, and a value for a range is a mean over photon energy. The dip is the lowest clear local minimum from 390 to 750 nm, and its place is only rough.", "The lowest plasmon is taken as the first energy at which ε₁ rises through zero with an ε₂ under 2, or under 5 if that zero is sharp. The strongest peak of energy loss can lie far higher. Over 8 eV ε₁ often grazes zero, so the plasmon can be many eV wide, and another zero could have counted. Its energy hasn't been tested against measurement."], "values": {"unscreened_plasma_energy_of_free_electrons_eV": 2.57, "least_unscreened_plasma_energy_over_polarisations_eV": 2.2, "polarisation_of_plasmon_and_onset": "across c", "lowest_plasmon_eV": 18.71, "interband_onset_eV": null, "reflectance_percent": {"450 nm": 44, "550 nm": 44, "633 nm": 45, "650 nm": 45}, "permittivity_at_633_nm": {"ε1": 4.6, "ε2": 16}, "dip_in_reflectance": {"wavelength_nm": 560, "reflectance_percent": 44}, "interband_ε2": {"0.5 eV": 54, "0.75 eV": 41, "1 eV": 34, "1.25 eV": 28, "1.5 eV": 22, "2 eV": 16, "3 eV": 14, "5 eV": 9.4}, "colour_CIELAB": {"L*": 73, "a*": 0, "b*": 0, "C*": 0}, "sunlight_absorbed_by_an_opaque_piece_percent": 48, "daylight_through_a_10_nm_film_percent": 27, "width_of_hyperbolic_range_eV": 0.0, "absorption_of_a_small_sphere_in_water_um2_per_um3": {"400 to 700 nm": 13, "700 to 1350 nm": 5.9}, "mean_interband_ε2_from_800_to_2500_nm": 34}, "structure": {"cell": {"a": 3.903, "c": 13.131}, "sites": [["Hf", "4f", "1/3", "2/3", 0.6075], ["Sb", "2c", "1/3", "2/3", 0.25], ["As", "2a", 0, 0, 0]], "relaxed_in": "r²SCAN", "starting_structure": "a calculated one from the Alexandria database"}, "ground_state": {"method": "r²SCAN", "program": "dft", "energy_above_hull_meV_per_atom": 0, "magnetic_order": "none"}, "notes_on_the_results": {"notes": ["The free electrons' plasma energy is 2.57 eV (2.7 across c and 2.2 along c). The plasmon is given for light polarised across c, where the crystal conducts best. That polarisation's ε₁ first rises through zero at 0.68 eV, but with an ε₂ of 47 that is too damped to count as a plasmon. The lowest zero that is sharp, or has little loss, is the plasmon at 18.71 eV.", "Up to 8 eV, the mean ε₂ of the transitions between bands has a local peak of 16 at 3.2 eV. For light polarised across c, the ε₂ of the transitions between bands is already over 1 at 0.3 eV, the lowest energy that is looked at, so no onset is given. A clear window, in which it stays under 1 just above the plasmon, is looked for only where the plasmon lies under 5 eV.", "At 633 nm, by axis, ε is 2.9 + 12i across c and 7.9 + 24i along c. Depending on the polarisation, it reflects 41% across c and 52% along c, a contrast of 11 points.", "The absorption of a small sphere of it in water has no strong, clear peak between 0.5 and 5 eV, but rises to 47 μm² per μm³ by 5 eV. The sphere's plasmon needs ε₁ near −3.5 and a small ε₂.", "From 2.44 eV to 3.42 eV, ε₁ is negative for one polarisation and positive for another, and that is the widest of several such stretches. But to count as hyperbolic it has to be larger in size than ε₂ in both, and no such range is 0.05 eV wide. Within that stretch it comes nearest at 2.72 eV, where ε is 7.1 + 11i across c and −6.4 + 17i along c."]}, "run_times": {"this_property": ["r²SCAN single point with independent-particle optics (8 atoms, 484 k-points, 154 bands, k·p interpolation between the k-points): 86 s on 4 vCPUs (AMD EPYC)."]}}